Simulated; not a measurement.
{"series": "Mo in place of Ti at the interfaces of TiSi2 (C54)", "what_changes": "the other material or the faces that meet", "about": "These values are gathered from the members' own records, and the series may have further members that aren't given here. A pair of members is compared in the methods that have both. The methods disagree on it if two put it in opposite orders, each by more than any stated margin, and it's otherwise too close to tell if one is within that margin. Signs are counted likewise. A percentage is null where the mean size is within the margin. Agreement between methods doesn't show that they're right.", "quantities": [{"quantity": "segregation energy, in eV: the guest's lowest form at the interface less its lowest in the bulk, so negative where it's bound", "methods_and_checks": ["r²SCAN relaxations, from a learned potential's search, with the other methods as single points on those structures, scaled to their own lattices. They're at 0 K, with one guest in a small periodic cell. A guest is kept to its named sort of site, in the bulk too, though it may prefer another. In our tests on 6 cases at interfaces, twice the area moved the lowest segregation energy by 0.04 eV on average (8% of the mean size, and at most 0.11 eV), and the change in the work of separation by 0.07 eV on average (8% of the mean size, and at most 0.18 eV). Harder searches on other potentials found a form over 0.05 eV lower, in the bulk or at the interface, in none of 20 random cases, and on the faces in 4 of 20. None of those tests had a compound wire or SiO2. Too few measurements could be compared to pass or fail our segregation energies at interfaces. Against the only one, a loosely measured enthalpy at Al's interface with Al₂O₃, r²SCAN bound the guest too weakly, by 57% of the measured size."], "members": [{"member": "coincidence interface of C54 TiSi2(001) with Si-terminated 3C-SiC(111)", "note": "The clean interface already has Ti on a site of the crystal's Si (0.8 Å from the plane) and Si on a site of the crystal's Ti (1.4 Å from the plane). Sites here are named by their atoms in the clean cell. So a guest or vacancy in such an atom's place is really on the other sublattice, and its binding includes that antisite's removal, while the other element in its place restores the crystal's order.", "r²SCAN": 0.07, "PBEsol": 0.04, "RPBE": 0.01}, {"member": "coherent interface of C54 TiSi2(001) with O-terminated α-quartz SiO2(0001)", "r²SCAN": 0.14, "PBEsol": 0.14, "RPBE": 0.11}], "agreement": {"margin": 0.05, "all methods": {"on_each_member's_sign": {"agree": 1, "disagree": 0, "too_close_to_tell": 1}, "on_each_pair's_order": {"agree": 1, "disagree": 0}}, "PBEsol against r²SCAN": {"on_each_member's_sign": {"agree": 1, "disagree": 0, "too_close_to_tell": 1}, "on_each_pair's_order": {"agree": 1, "disagree": 0}, "mean_difference": -0.015, "mean_absolute_difference_as_percent_of_the_mean_size": 14.3, "mean_absolute_difference_in_changes_between_members_as_percent_of_their_mean_size": 42.9}, "RPBE against r²SCAN": {"on_each_member's_sign": {"agree": 1, "disagree": 0, "too_close_to_tell": 1}, "on_each_pair's_order": {"agree": 1, "disagree": 0}, "mean_difference": -0.045, "mean_absolute_difference_as_percent_of_the_mean_size": 42.9, "mean_absolute_difference_in_changes_between_members_as_percent_of_their_mean_size": 42.9}}}, {"quantity": "change in the ideal work of separation, in eV for each guest, when the interface is parted into two free faces, with the guest on the face of the wire", "methods_and_checks": ["r²SCAN relaxations, from a learned potential's search, with the other methods as single points on those structures, scaled to their own lattices. They're at 0 K, with one guest in a small periodic cell. A guest is kept to its named sort of site, in the bulk too, though it may prefer another. In our tests on 6 cases at interfaces, twice the area moved the lowest segregation energy by 0.04 eV on average (8% of the mean size, and at most 0.11 eV), and the change in the work of separation by 0.07 eV on average (8% of the mean size, and at most 0.18 eV). Harder searches on other potentials found a form over 0.05 eV lower, in the bulk or at the interface, in none of 20 random cases, and on the faces in 4 of 20. None of those tests had a compound wire or SiO2. This sort missed its lab check, of the sign of a guest's effect on adhesion. With the guest in the lowest form that counted on either face, r²SCAN (in some cases r²SCAN+rVV10) had the right sign in 12 of 13 cases where it lowers a measured adhesion, and in 6 of 11 where it raises one (3 of 11 before we found values on oxides' faces unsound, and stopped counting them). With the guest kept on the wire's face those were 9 of 13 and 9 of 11. Most of the measurements are loose, and a bare face can be far more reactive than a real one."], "members": [{"member": "coincidence interface of C54 TiSi2(001) with Si-terminated 3C-SiC(111)", "note": "In r²SCAN, PBEsol and RPBE, on the faces, the cell without the guest is magnetic, and the guest can change its moments. The clean interface already has Ti on a site of the crystal's Si (0.8 Å from the plane) and Si on a site of the crystal's Ti (1.4 Å from the plane). Sites here are named by their atoms in the clean cell. So a guest or vacancy in such an atom's place is really on the other sublattice, and its binding includes that antisite's removal, while the other element in its place restores the crystal's order.", "r²SCAN": 0.11, "PBEsol": 0.08, "RPBE": 0.11}, {"member": "coherent interface of C54 TiSi2(001) with O-terminated α-quartz SiO2(0001)", "note": "In r²SCAN, on the faces, the cell without the guest is magnetic, which may be an artefact. The clean TiSi2 parts more easily within itself, so this isn't where the joint would break, and its own atoms may also gain by staying on the other face. So its faces are metastable, and the value of a guest that disturbs them is unsure by up to about 1.6 eV. The bare oxygen-rich face is far more reactive than a real one, and the lowest way of pairing its oxygens wasn't searched for.", "r²SCAN": -0.14, "PBEsol": -0.18, "RPBE": -0.19}], "agreement": {"margin": 0.05, "all methods": {"on_each_member's_sign": {"agree": 2, "disagree": 0}, "on_each_pair's_order": {"agree": 1, "disagree": 0}}, "PBEsol against r²SCAN": {"on_each_member's_sign": {"agree": 2, "disagree": 0}, "on_each_pair's_order": {"agree": 1, "disagree": 0}, "mean_difference": -0.035, "mean_absolute_difference_as_percent_of_the_mean_size": 28.0, "mean_absolute_difference_in_changes_between_members_as_percent_of_their_mean_size": 4.0}, "RPBE against r²SCAN": {"on_each_member's_sign": {"agree": 2, "disagree": 0}, "on_each_pair's_order": {"agree": 1, "disagree": 0}, "mean_difference": -0.025, "mean_absolute_difference_as_percent_of_the_mean_size": 20.0, "mean_absolute_difference_in_changes_between_members_as_percent_of_their_mean_size": 20.0}}}]}